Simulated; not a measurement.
{"formula": "EuSnF7", "space_group": "P2_1", "property": "lattice thermal conductivity", "of": {"temperature_K": 600}, "method": {"name": "the phonons' Boltzmann equation with three-phonon, four-phonon and isotope scattering but none by spins, and wave-like tunnelling between branches, on forces from r²SCAN", "program": "The DFT code, phono3py 4.13 and FourPhonon 1.3, with our own scripts for the force constants", "known_error": "In our tests near 300 K, some in PBEsol, crystals that were too anharmonic for this method or had imaginary modes came out at 0.3 to 4 times the measured value."}, "notes": ["The forces are those of the ferromagnetic state that was calculated, at 0 K. Heat that the spins carry is left out, and so is their scattering of phonons. That scattering would lower the lattice's part, above all where the spins are disordered. In our test at 300 K, MnF₂, MnO and MnTe, and NiO and Fe₂O₃ with a U, came out at 0.7 to 1.4 times their measured conductivities, but Cr₂O₃ at 3.4 times.", "An element's sites are numbered in the order in which the structure lists them.", "Wavevectors q are in the reciprocal axes of the conventional cell.", "The values leave out spin–orbit coupling.", "The remaining notes are on the crystal's structure and ground state.", "A real form can lie above another if it is made at high pressure or temperature. DFT can also misrank two forms, as r²SCAN puts rutile above anatase, and hcp Co above bcc.", "r²SCAN puts Eu's filled 4f levels too high, which narrows the gap of a compound of divalent Eu or closes it, and its volume can be 5% too small. It also binds trivalent Eu too weakly, by about 0.6 eV for each Eu atom beyond its usual error, in our test against measurement.", "Beside the open 4f shell of trivalent Ce, Eu or Yb, the gap in r²SCAN usually opens at the 4f levels, and was 4 to 8 times too narrow in our tests on five oxides.", "With spin–orbit coupling a gap in r²SCAN is usually too narrow, so it needn't be nearer the real one than the gap without.", "r²SCAN can choose the wrong magnetic order, or give one to a crystal that really has none."], "caution": "Some of these results are doubtful; see the notes after them.", "structure": {"cell": {"a": 6.092, "b": 5.708, "c": 8.239, "beta": 102.32}, "sites": [["Eu", "2a", 0.1575, 0, 0.1887], ["Sn", "2a", 0.3109, -0.0099, 0.7253], ["F", "2a", 0.0567, 0.2078, 0.7111], ["F", "2a", 0.0475, 0.3139, 0.0267], ["F", "2a", 0.1114, 0.7131, 0.7074], ["F", "2a", 0.2634, -0.0009, 0.4822], ["F", "2a", 0.3655, -0.0135, 0.9693], ["F", "2a", 0.4641, 0.7436, 0.2609], ["F", "2a", 0.4403, 0.2684, 0.2692]], "relaxed_in": "r²SCAN", "starting_structure": "a measured one from the Crystallography Open Database"}, "values": {"conductivity_W_per_m_K": null}, "ground_state": {"method": "r²SCAN", "program": "dft", "energy_above_hull_meV_per_atom": 8, "magnetic_order": "ferromagnetic", "kind_of_order_is_decided_in_this_method": false}, "notes_on_the_results": {"notes": ["The conductivity isn't settled, since at 600 K the calculated widths of its phonons are on average 16.8% of their frequencies, counting none as over 100%, and we trust this perturbation theory only up to 8%. Without four-phonon scattering, whose calculated rates are unsure once they are so high, the mean width would be 8.5%. The fitted force constants give no imaginary phonon.", "The solution itself came to 0.77 W/(m K), as a mean over directions. That and the figures below may be far off, and count as no values. In our tests, crystals that were too anharmonic mostly came out at 0.4 to 0.9 times their measured conductivities, but CuI at 4 times. The force constants were fitted to the forces in 142 randomly displaced supercells, with Born charges found by perturbation theory with PBEsol+U, on the crystal as relaxed in that, with a U of 8.8 eV on Eu.", "By direction, the solution came to 0.76 W/(m K) along a, 0.82 along b and 0.74 along c.", "The heat capacity is 2.55 MJ/(m³ K). In displacements as large as classical thermal motion's, the cubic forces are 27% of the harmonic ones. The strongest bonds set that figure, which says little of a loosely held atom. Over all the modes, most of which carry little heat, the phonons' widths are on average 16.8% of their frequencies, and would be 8.5% without four-phonon scattering. Four-phonon collisions make 45% of the scattering of those that carry the heat.", "Half of the heat is carried by phonons below 77 cm⁻¹, and nine tenths below 483, in a spectrum that reaches 634 and whose widest gap runs from 309 to 373. Half is carried by free paths of over 0.41 nm, in modes that hold 5.4% of the heat capacity. Half is carried by phonons that are faster than 1.7 km/s, and half by those that live longer than 0.29 ps. These medians follow whichever modes still carry the heat, so more scattering can raise them.", "By frequency, in steps of 100 cm⁻¹ from zero, the shares of the heat are 61, 15, 10, 2, 5 and 6%, with 1% above 600. By branch, counted from the lowest at each wavevector, the first 6 carry 21, 12, 8, 4, 6 and 4%, and the other 48 together 46%.", "These are the 8 modes with the largest shares of the heat on this mesh of 405 wavevectors, each with its number of equivalent wavevectors, its frequency, speed and lifetime, and their joint share: branch 1 at q = (0, 1/9, 0), ×2, 14 cm⁻¹, 2.3 km/s, 10 ps, 3.7%; branch 3 at q = (0, 1/9, 0), ×2, 25 cm⁻¹, 3.8 km/s, 1.5 ps, 1.5%; branch 3 at q = (1/9, 0, 0), ×2, 25 cm⁻¹, 3.8 km/s, 1.6 ps, 1.4%; branch 1 at q = (0, 0, 1/5), ×2, 18 cm⁻¹, 2.2 km/s, 2.5 ps, 1.1%; branch 1 at q = (1/9, 1/9, 0), ×4, 13 cm⁻¹, 1.8 km/s, 3.0 ps, 1.1%; branch 2 at q = (0, 0, 1/5), ×2, 19 cm⁻¹, 2.2 km/s, 2.5 ps, 1.1%; branch 1 at q = (0, 1/9, 1/5), ×4, 22 cm⁻¹, 2.7 km/s, 0.92 ps, 0.9%; branch 1 at q = (1/9, 2/9, 0), ×4, 26 cm⁻¹, 3.1 km/s, 0.89 ps, 0.9%. The modes nearest Γ also stand for the longer waves that the mesh misses, so their shares, and those of the lowest frequencies, depend on the mesh. The four-phonon rates are sampled at random, so the lifetime and share of a mode that is scattered mostly that way can be far off.", "It would be 34% higher without four-phonon scattering, the same with one isotope of each element, and 1% lower by relaxation times, which treat every collision as resisting the flow. Tunnelling between modes gives 76% of it, or 0.59 W/(m K), which is left out of the shares of the heat above. In grains of 100 nm, whose walls scatter every phonon, it is 0.77 W/(m K), or 100% as much. That includes 0.59 W/(m K) of tunnelling, which was calculated again with the walls' scattering added to the modes' widths. Of the heat in those grains, tunnelling aside, half is carried below 78 cm⁻¹ and nine tenths below 484, and the lowest three branches carry 40%. With tunnelling, the conductivity within such a grain is 0.76 W/(m K) along a, 0.82 along b and 0.73 along c. Tunnelling isn't calculated again for the mean values without four-phonon scattering and with one isotope of each element, but is held at 0.59 W/(m K).", "By the fitted force constants, the lowest optical mode at Γ is 36 cm⁻¹, with 96% of its kinetic energy on F (24% on F6 and 23% on F7); and the lowest mode of the waves that double the cell, at q = (1/2, 0, 0), is 32 cm⁻¹, with 95% of its kinetic energy on F (21% on F7 and 19% on F3). Under 40 cm⁻¹ the fit can be off by tens of cm⁻¹, and can hide a weak instability. A mode can be low because its atoms are heavy, so these shares needn't show which atom is held most loosely.", "At 600 K its phonons are strongly damped. Heat then also shifts their frequencies, which is left out, and can change the value by a third or more.", "A separate calculation of its harmonic spectrum, by frozen waves, found no imaginary mode at its own wavevectors.", "The remaining notes are on the crystal's structure and ground state.", "The crystal lies 8 meV per atom above another structure of this formula, one from the Materials Project in space group P2_1/c.", "Its Eu has a moment of about 6 μB, which marks it as trivalent, or nearly so. The real trivalent ion has no moment in its ground state, since its orbital moment, which is left out here, cancels its spin. r²SCAN also puts its one empty majority-spin 4f level at or just above the Fermi level, which closes any real gap or makes it far too narrow.", "The magnetic order is undecided, since the lowest states are too close to rank with confidence."]}, "run_times": {"this_property": ["Drawing of randomly displaced supercells: 3 s on 4 vCPUs (AMD EPYC).", "r²SCAN single point, 146 runs (spin-polarised): from 14 s (54 atoms, 2×2×2 k-mesh) to 4.1 min (90 atoms, 2×2×2 k-mesh) on 16 vCPUs, summing to 2.5 h.", "PBEsol+U single point, 4 runs (18 atoms, spin-polarised): from 15 s (18 k-points, light settings) to 75 s (36 k-points) on 4 vCPUs (Intel Xeon), summing to 2.6 min.", "PBEsol+U single point (18 atoms, 150 k-points, spin-polarised): 24 s on 16 vCPUs (AMD EPYC).", "PBEsol+U search for the lowest filling of the orbitals, 2 runs (18 atoms, 12 k-points, spin-polarised, light settings): 1.7 to 2.5 min each on 4 vCPUs (Intel Xeon).", "PBEsol+U relaxation (18 atoms, 36 k-points, spin-polarised, 7 steps): 48 s on 16 vCPUs (Intel Xeon).", "PBEsol+U single point with band energies, 2 runs (18 atoms, 150 k-points, spin-polarised): 28 s (bands at 5 k-points) and 79 s (bands at 99 k-points) on 16 vCPUs (Intel Xeon).", "PBEsol+U DFPT permittivity and Born charges with their ground state (18 atoms, 36 k-points, spin-polarised): 3.0 min on 16 vCPUs (AMD EPYC).", "phono3py and FourPhonon, phonon Boltzmann transport with three-phonon scattering and randomly sampled four-phonon processes, after a fit of force constants to given forces (18 atoms, 405 three-phonon q-points): 11 min on 16 vCPUs (AMD EPYC).", "Together these used 44 vCPU-hours."]}}